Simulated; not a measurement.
{"material": "amorphous Hf₀.₉Mg₀.₁O₁.₆₃N₀.₁₈ on 4H-SiC", "family": "amorphous insulators on GaN and silicon carbide", "design": {"channel": "4H-SiC", "host": "Hf", "guest": "Mg", "share": 0.1, "nitrogen": 0.1}, "what": "one periodic stack of amorphous Hf₀.₉Mg₀.₁O₁.₆₃N₀.₁₈ and 4H-SiC(0001), with two interfaces", "formula": "Hf31Mg3C120H24N8O65Si120", "method": "Quenched from the melt with the learned potential PET-MAD, and partly relaxed in r²SCAN with the channel's inner planes held. The barriers use this stack's line-up, HSE06 edges for the channel, and dielectric-dependent PBE0 edges for the vibrating glass. The channel is two mirrored halves, whose backs are capped with hydrogen and face each other across a gap.", "check_against_measurements": {"summary": "Barriers for holes were compared with 18 photoemission values from three groups, mostly of simple oxides on GaN. A change of insulator within one group's values was 0.63 eV off, against 1.03 eV for predicting no change, but among the metal oxides alone it was hardly better than predicting no change. Barriers for electrons failed the same check (1.6 eV off, no better than no change), and oxynitrides, the interface's own dipole and the other properties are unchecked.", "properties": {"barrier for holes": {"bar": "missed, with an error in a change of 0.63 eV, where 0.5 was allowed and predicting no change gives 1.03", "least_change_taken_as_resolved": "0.65 eV"}}, "failed": {"barrier for electrons": "an error in a change of 1.63 eV, against a bar of 0.50 and 1.60 for predicting no change"}}, "known_limit": "Against 12 measured cases on GaN and SiC, ten of this method's conduction edges were within about 0.8 eV, as often high as low. MgO's was about 3 eV too low, and that of an oxide of Al and Ti 1.5 eV too high. So a change in the barrier for electrons between insulators was no better than predicting none.", "caveats": ["By our own rule, a cell is partly crystallised if its cations' strongest Bragg peak is over half a perfect crystal's. Glassy ones have 0.15 to 0.4 of it, and some lie between.", "The hybrid's gaps of these glasses can miss those of real films by about 2 eV either way. Silica's is 9.9 eV against a measured 8.9 (Afanas'ev and Stesmans, 2000), and MgO's barriers on GaN are 2.3 eV for holes and 0.1 for electrons, against a measured 1.2 and 2.8 (Supardan and colleagues, 2019)."], "against_photoemission": "This very pair wasn't compared. In the check's HfO₂ on 4H-SiC, the insulator's conduction edge over the channel's valence edge is 0.23 eV above one group's measured value, and the barrier for holes is 0.57 eV above one group's measured value. Nitrogen moves the valence edge, and this design may miss by another amount.", "quench_ps": 13.8, "partly_crystallised": false, "strongest_bragg_peak_of_the_cations": 0.475, "barriers_ev": {"electrons": 0.865, "holes": 1.454}, "r2scan_gap_at_one_k_point_ev": 2.831, "largest_force_left_ev_angstrom": 0.064, "structure_from_learned_potential": {"lattice_angstrom": [[9.228, 5.328, 0.0], [-9.228, 5.328, 0.0], [0.0, 0.0, 43.814]], "sites_fractional": [["Si", 0.9992, 0.5055, 0.6275], ["Si", 0.1645, 0.8345, 0.627], ["Si", 0.9975, 0.0019, 0.6263], ["Si", 0.1634, 0.3342, 0.6254], ["Si", 0.33, 0.6689, 0.6254], ["Si", 0.3297, 0.1701, 0.6249], ["Si", 0.4967, 0.5026, 0.6264], ["Si", 0.663, 0.8355, 0.6247], ["Si", 0.4978, 0.0028, 0.6245], ["Si", 0.6623, 0.3346, 0.6264], ["Si", 0.8328, 0.6677, 0.6266], ["Si", 0.8328, 0.1691, 0.626], ["C", 0.1647, 0.6694, 0.6115], ["C", 0.3304, 0.0023, 0.612], ["C", 0.1638, 0.1681, 0.6111], ["C", 0.3306, 0.5011, 0.6115], ["C", 0.4972, 0.8357, 0.6108], ["C", 0.4973, 0.336, 0.6114], ["C", 0.6656, 0.6683, 0.6123], ["C", 0.831, 0.0009, 0.6112], ["C", 0.6653, 0.1695, 0.6116], ["C", 0.8304, 0.5005, 0.6121], ["C", 0.9981, 0.8346, 0.6123], ["C", 0.9989, 0.3375, 0.6122], ["Si", 0.166, 0.667, 0.5684], ["Si", 0.3325, 0.0001, 0.5682], ["Si", 0.1661, 0.1669, 0.568], ["Si", 0.3327, 0.4999, 0.5682], ["Si", 0.4995, 0.8339, 0.5678], ["Si", 0.4996, 0.3339, 0.5681], ["Si", 0.6668, 0.6668, 0.5684], ["Si", 0.833, 1.0, 0.5681], ["Si", 0.6667, 0.1674, 0.5682], ["Si", 0.8329, 0.5, 0.5686], ["Si", 0.9995, 0.8332, 0.5686], ["Si", 0.9999, 0.3345, 0.5685], ["C", 0.1667, 0.5, 0.5538], ["C", 0.3333, 0.8333, 0.5538], ["C", 0.1667, 1.0, 0.5538], ["C", 0.3333, 0.3333, 0.5538], ["C", 0.5, 0.6667, 0.5538], ["C", 0.5, 0.1667, 0.5538], ["C", 0.6667, 0.5, 0.5538], ["C", 0.8333, 0.8333, 0.5538], ["C", 0.6667, 1.0, 0.5538], ["C", 0.8333, 0.3333, 0.5538], ["C", 0.0, 0.6667, 0.5538], ["C", 0.0, 0.1667, 0.5538], ["Si", 0.1667, 0.5, 0.5105], ["Si", 0.3333, 0.8333, 0.5105], ["Si", 0.1667, 1.0, 0.5105], ["Si", 0.3333, 0.3333, 0.5105], ["Si", 0.5, 0.6667, 0.5105], ["Si", 0.5, 0.1667, 0.5105], ["Si", 0.6667, 0.5, 0.5105], ["Si", 0.8333, 0.8333, 0.5105], ["Si", 0.6667, 1.0, 0.5105], ["Si", 0.8333, 0.3333, 0.5105], ["Si", 0.0, 0.6667, 0.5105], ["Si", 0.0, 0.1667, 0.5105], ["C", 0.1667, 0.6667, 0.4961], ["C", 0.3333, 0.0, 0.4961], ["C", 0.1667, 0.1667, 0.4961], ["C", 0.3333, 0.5, 0.4961], ["C", 0.5, 0.8333, 0.4961], ["C", 0.5, 0.3333, 0.4961], ["C", 0.6667, 0.6667, 0.4961], ["C", 0.8333, 0.0, 0.4961], ["C", 0.6667, 0.1667, 0.4961], ["C", 0.8333, 0.5, 0.4961], ["C", 0.0, 0.8333, 0.4961], ["C", 0.0, 0.3333, 0.4961], ["Si", 0.1667, 0.6667, 0.4531], ["Si", 0.3333, 0.0, 0.4531], ["Si", 0.1667, 0.1667, 0.4531], ["Si", 0.3333, 0.5, 0.4531], ["Si", 0.5, 0.8333, 0.4531], ["Si", 0.5, 0.3333, 0.4531], ["Si", 0.6667, 0.6667, 0.4531], ["Si", 0.8333, 0.0, 0.4531], ["Si", 0.6667, 0.1667, 0.4531], ["Si", 0.8333, 0.5, 0.4531], ["Si", 0.0, 0.8333, 0.4531], ["Si", 0.0, 0.3333, 0.4531], ["C", 1.0, 0.5, 0.4388], ["C", 0.1667, 0.8333, 0.4388], ["C", 0.0, 0.0, 0.4388], ["C", 0.1667, 0.3333, 0.4388], ["C", 0.3333, 0.6667, 0.4388], ["C", 0.3333, 0.1667, 0.4388], ["C", 0.5, 0.5, 0.4388], ["C", 0.6667, 0.8333, 0.4388], ["C", 0.5, 1.0, 0.4388], ["C", 0.6667, 0.3333, 0.4388], ["C", 0.8333, 0.6667, 0.4388], ["C", 0.8333, 0.1667, 0.4388], ["Si", 1.0, 0.5, 0.3956], ["Si", 0.1667, 0.8333, 0.3956], ["Si", 0.0, 0.0, 0.3956], ["Si", 0.1667, 0.3333, 0.3956], ["Si", 0.3333, 0.6667, 0.3956], ["Si", 0.3333, 0.1667, 0.3956], ["Si", 0.5, 0.5, 0.3956], ["Si", 0.6667, 0.8333, 0.3956], ["Si", 0.5, 1.0, 0.3956], ["Si", 0.6667, 0.3333, 0.3956], ["Si", 0.8333, 0.6667, 0.3956], ["Si", 0.8333, 0.1667, 0.3956], ["C", 0.1667, 0.6667, 0.3812], ["C", 0.3333, 0.0, 0.3812], ["C", 0.1667, 0.1667, 0.3812], ["C", 0.3333, 0.5, 0.3812], ["C", 0.5, 0.8333, 0.3812], ["C", 0.5, 0.3333, 0.3812], ["C", 0.6667, 0.6667, 0.3812], ["C", 0.8333, 0.0, 0.3812], ["C", 0.6667, 0.1667, 0.3812], ["C", 0.8333, 0.5, 0.3812], ["C", 0.0, 0.8333, 0.3812], ["C", 0.0, 0.3333, 0.3812], ["H", 0.1667, 0.6667, 0.3568], ["H", 0.3333, 0.0, 0.3568], ["H", 0.1667, 0.1667, 0.3568], ["H", 0.3333, 0.5, 0.3568], ["H", 0.5, 0.8333, 0.3568], ["H", 0.5, 0.3333, 0.3568], ["H", 0.6667, 0.6667, 0.3568], ["H", 0.8333, 0.0, 0.3568], ["H", 0.6667, 0.1667, 0.3568], ["H", 0.8333, 0.5, 0.3568], ["H", 0.0, 0.8333, 0.3568], ["H", 0.0, 0.3333, 0.3568], ["Si", 0.0019, 0.5024, 0.9969], ["Si", 0.1683, 0.837, 0.9985], ["Si", 0.0052, 0.0048, 0.9994], ["Si", 0.1696, 0.3323, 0.9991], ["Si", 0.3325, 0.6677, 0.0014], ["Si", 0.3402, 0.1701, 0.0019], ["Si", 0.5007, 0.504, 0.0001], ["Si", 0.6693, 0.8376, 0.9993], ["Si", 0.5026, 0.0059, 0.0022], ["Si", 0.67, 0.3399, 0.0011], ["Si", 0.8357, 0.6721, 0.9989], ["Si", 0.8351, 0.1715, 0.0001], ["C", 0.1659, 0.6682, 0.0135], ["C", 0.3351, 0.0015, 0.0151], ["C", 0.1697, 0.1679, 0.0144], ["C", 0.3332, 0.5007, 0.0143], ["C", 0.5019, 0.8364, 0.0143], ["C", 0.5034, 0.3393, 0.015], ["C", 0.6683, 0.6704, 0.0139], ["C", 0.8369, 0.0039, 0.0135], ["C", 0.6697, 0.1718, 0.015], ["C", 0.8379, 0.506, 0.0133], ["C", 0.0011, 0.8373, 0.0135], ["C", 0.0034, 0.3366, 0.0129], ["Si", 0.1658, 0.6665, 0.0569], ["Si", 0.3332, 0.9997, 0.0578], ["Si", 0.1666, 0.1665, 0.0575], ["Si", 0.333, 0.4997, 0.0575], ["Si", 0.5004, 0.8337, 0.0576], ["Si", 0.5007, 0.3347, 0.0578], ["Si", 0.6671, 0.6673, 0.0572], ["Si", 0.8342, 0.0005, 0.0572], ["Si", 0.6674, 0.1677, 0.0579], ["Si", 0.8348, 0.5016, 0.0569], ["Si", 0.0, 0.834, 0.057], ["Si", 0.0008, 0.3344, 0.0567], ["C", 0.1667, 0.5, 0.0717], ["C", 0.3333, 0.8333, 0.0717], ["C", 0.1667, 1.0, 0.0717], ["C", 0.3333, 0.3333, 0.0717], ["C", 0.5, 0.6667, 0.0717], ["C", 0.5, 0.1667, 0.0717], ["C", 0.6667, 0.5, 0.0717], ["C", 0.8333, 0.8333, 0.0717], ["C", 0.6667, 1.0, 0.0717], ["C", 0.8333, 0.3333, 0.0717], ["C", 0.0, 0.6667, 0.0717], ["C", 0.0, 0.1667, 0.0717], ["Si", 0.1667, 0.5, 0.1149], ["Si", 0.3333, 0.8333, 0.1149], ["Si", 0.1667, 1.0, 0.1149], ["Si", 0.3333, 0.3333, 0.1149], ["Si", 0.5, 0.6667, 0.1149], ["Si", 0.5, 0.1667, 0.1149], ["Si", 0.6667, 0.5, 0.1149], ["Si", 0.8333, 0.8333, 0.1149], ["Si", 0.6667, 1.0, 0.1149], ["Si", 0.8333, 0.3333, 0.1149], ["Si", 0.0, 0.6667, 0.1149], ["Si", 0.0, 0.1667, 0.1149], ["C", 0.1667, 0.6667, 0.1293], ["C", 0.3333, 0.0, 0.1293], ["C", 0.1667, 0.1667, 0.1293], ["C", 0.3333, 0.5, 0.1293], ["C", 0.5, 0.8333, 0.1293], ["C", 0.5, 0.3333, 0.1293], ["C", 0.6667, 0.6667, 0.1293], ["C", 0.8333, 0.0, 0.1293], ["C", 0.6667, 0.1667, 0.1293], ["C", 0.8333, 0.5, 0.1293], ["C", 0.0, 0.8333, 0.1293], ["C", 0.0, 0.3333, 0.1293], ["Si", 0.1667, 0.6667, 0.1724], ["Si", 0.3333, 0.0, 0.1724], ["Si", 0.1667, 0.1667, 0.1724], ["Si", 0.3333, 0.5, 0.1724], ["Si", 0.5, 0.8333, 0.1724], ["Si", 0.5, 0.3333, 0.1724], ["Si", 0.6667, 0.6667, 0.1724], ["Si", 0.8333, 0.0, 0.1724], ["Si", 0.6667, 0.1667, 0.1724], ["Si", 0.8333, 0.5, 0.1724], ["Si", 0.0, 0.8333, 0.1724], ["Si", 0.0, 0.3333, 0.1724], ["C", 1.0, 0.5, 0.1866], ["C", 0.1667, 0.8333, 0.1866], ["C", 0.0, 0.0, 0.1866], ["C", 0.1667, 0.3333, 0.1866], ["C", 0.3333, 0.6667, 0.1866], ["C", 0.3333, 0.1667, 0.1866], ["C", 0.5, 0.5, 0.1866], ["C", 0.6667, 0.8333, 0.1866], ["C", 0.5, 1.0, 0.1866], ["C", 0.6667, 0.3333, 0.1866], ["C", 0.8333, 0.6667, 0.1866], ["C", 0.8333, 0.1667, 0.1866], ["Si", 1.0, 0.5, 0.2299], ["Si", 0.1667, 0.8333, 0.2299], ["Si", 0.0, 0.0, 0.2299], ["Si", 0.1667, 0.3333, 0.2299], ["Si", 0.3333, 0.6667, 0.2299], ["Si", 0.3333, 0.1667, 0.2299], ["Si", 0.5, 0.5, 0.2299], ["Si", 0.6667, 0.8333, 0.2299], ["Si", 0.5, 1.0, 0.2299], ["Si", 0.6667, 0.3333, 0.2299], ["Si", 0.8333, 0.6667, 0.2299], ["Si", 0.8333, 0.1667, 0.2299], ["C", 0.1667, 0.6667, 0.2443], ["C", 0.3333, 0.0, 0.2443], ["C", 0.1667, 0.1667, 0.2443], ["C", 0.3333, 0.5, 0.2443], ["C", 0.5, 0.8333, 0.2443], ["C", 0.5, 0.3333, 0.2443], ["C", 0.6667, 0.6667, 0.2443], ["C", 0.8333, 0.0, 0.2443], ["C", 0.6667, 0.1667, 0.2443], ["C", 0.8333, 0.5, 0.2443], ["C", 0.0, 0.8333, 0.2443], ["C", 0.0, 0.3333, 0.2443], ["H", 0.1667, 0.6667, 0.2687], ["H", 0.3333, 0.0, 0.2687], ["H", 0.1667, 0.1667, 0.2687], ["H", 0.3333, 0.5, 0.2687], ["H", 0.5, 0.8333, 0.2687], ["H", 0.5, 0.3333, 0.2687], ["H", 0.6667, 0.6667, 0.2687], ["H", 0.8333, 0.0, 0.2687], ["H", 0.6667, 0.1667, 0.2687], ["H", 0.8333, 0.5, 0.2687], ["H", 0.0, 0.8333, 0.2687], ["H", 0.0, 0.3333, 0.2687], ["O", 0.2836, 0.3302, 0.9064], ["Hf", 0.4823, 0.8374, 0.9386], ["O", 0.2019, 0.9708, 0.8409], ["Hf", 0.6138, 0.3639, 0.8719], ["N", 0.3484, 0.0202, 0.7302], ["O", 0.4994, 0.5136, 0.9624], ["O", 0.5135, 0.8434, 0.7192], ["Hf", 0.9879, 0.1524, 0.6923], ["O", 0.8202, 0.4925, 0.7188], ["O", 0.3452, 0.7664, 0.7733], ["Hf", 0.4593, 0.1393, 0.6933], ["O", 0.9504, 0.1558, 0.8979], ["O", 0.2448, 0.4745, 0.78], ["N", 0.6707, 0.8444, 0.9596], ["O", 0.1487, 0.2323, 0.8368], ["O", 0.6536, 0.6665, 0.7171], ["O", 0.6604, 0.8414, 0.7752], ["Hf", 0.3319, 0.9959, 0.8767], ["N", 0.4941, 0.5078, 0.6662], ["Hf", 0.8216, 0.8266, 0.7451], ["Hf", 0.6711, 0.5078, 0.6929], ["Hf", 0.1, 0.0434, 0.8129], ["O", 0.6428, 0.8325, 0.6628], ["O", 0.1306, 0.8961, 0.7845], ["O", 0.6437, 0.3325, 0.6641], ["Hf", 0.3257, 0.3936, 0.8102], ["N", 0.7636, 0.3187, 0.8991], ["Hf", 0.2378, 0.8139, 0.807], ["Hf", 0.484, 0.9639, 0.7526], ["O", 0.4902, 0.6782, 0.9129], ["Hf", 0.6166, 0.1921, 0.9326], ["Hf", 0.2221, 0.1634, 0.9337], ["O", 0.4917, 0.329, 0.713], ["O", 0.9665, 0.3067, 0.7232], ["O", 0.9876, 0.6599, 0.9036], ["Hf", 0.8388, 0.0199, 0.9348], ["Hf", 0.7982, 0.1739, 0.874], ["O", 0.8212, 0.6833, 0.7737], ["O", 0.4928, 0.3689, 0.8346], ["O", 0.8272, 0.1666, 0.9624], ["O", 0.0059, 0.8491, 0.7237], ["N", 0.8354, 0.1605, 0.6647], ["Mg", 0.4591, 0.6687, 0.7723], ["O", 0.6349, 0.5182, 0.9001], ["O", 0.8916, 0.9711, 0.8338], ["O", 0.9979, 0.4957, 0.9595], ["Hf", 0.3251, 0.3422, 0.6926], ["O", 0.0035, 0.5273, 0.6644], ["O", 0.6485, 0.3423, 0.7788], ["O", 0.3314, 0.1783, 0.6635], ["O", 0.3312, 0.8281, 0.8487], ["O", 0.5156, 0.5381, 0.7891], ["Hf", 0.8003, 0.0285, 0.794], ["O", 0.6679, 0.338, 0.964], ["O", 0.702, 0.1137, 0.7675], ["N", 0.2923, 0.192, 0.7892], ["O", 0.355, 0.1747, 0.9648], ["Mg", 0.0266, 0.8153, 0.931], ["O", 0.3377, 0.6684, 0.9636], ["O", 0.9875, 0.3801, 0.8648], ["Hf", 0.9862, 0.4914, 0.9134], ["O", 0.0742, 0.6241, 0.8195], ["Hf", 0.7712, 0.8179, 0.8628], ["O", 0.8192, 0.9913, 0.7149], ["O", 0.7638, 0.4247, 0.8355], ["O", 0.0143, 0.0213, 0.9596], ["O", 0.4646, 0.1912, 0.906], ["Hf", 0.6614, 0.6508, 0.9334], ["Mg", 0.3138, 0.4971, 0.9366], ["O", 0.1682, 0.1832, 0.7188], ["O", 0.5137, 0.1482, 0.8521], ["O", 0.1831, 0.3219, 0.9618], ["O", 0.1623, 0.3219, 0.664], ["Hf", 0.1348, 0.4768, 0.7431], ["O", 0.3213, 0.5052, 0.718], ["O", 0.8138, 0.1809, 0.8278], ["O", 0.5088, 0.0132, 0.964], ["O", 0.1604, 0.8311, 0.6645], ["O", 0.5003, 0.0109, 0.663], ["O", 0.6029, 0.8408, 0.8596], ["O", 0.8342, 0.658, 0.6651], ["Hf", 0.6936, 0.542, 0.8022], ["O", 0.6359, 0.1512, 0.7154], ["O", 0.6683, 0.0328, 0.9126], ["O", 0.1748, 0.997, 0.9062], ["Hf", 0.3939, 0.7067, 0.8716], ["O", 0.7347, 0.6502, 0.8412], ["Hf", 0.1711, 0.3622, 0.8732], ["Hf", 0.0263, 0.6819, 0.6942], ["Hf", 0.4792, 0.6741, 0.6919], ["O", 0.3762, 0.8639, 0.9042], ["O", 0.1327, 0.6418, 0.7255], ["Hf", 0.935, 0.4202, 0.8212], ["O", 0.8313, 0.6815, 0.9611], ["O", 0.002, 0.0152, 0.6631], ["O", 0.9521, 0.4078, 0.7751], ["O", 0.3387, 0.6721, 0.6624], ["O", 0.1649, 0.8443, 0.9624], ["O", 0.1937, 0.5305, 0.904], ["O", 0.8228, 0.8396, 0.9087], ["Hf", 0.4785, 0.2028, 0.806], ["Hf", 0.1706, 0.0248, 0.7467], ["N", 0.3235, 0.522, 0.8478], ["Hf", 0.6711, 0.009, 0.6888], ["Hf", 0.7856, 0.3151, 0.745], ["N", 0.9661, 0.0217, 0.7733], ["O", 0.4364, 0.0084, 0.7953]]}, "structure_after_r2scan": {"lattice_angstrom": [[9.228, 5.328, 0.0], [-9.228, 5.328, 0.0], [0.0, 0.0, 43.814]], "sites_fractional": [["Si", 0.9994, 0.5022, 0.6269], ["Si", 0.1646, 0.8314, 0.6268], ["Si", 0.998, 0.9986, 0.6259], ["Si", 0.1639, 0.331, 0.6254], ["Si", 0.3301, 0.6659, 0.6251], ["Si", 0.3304, 0.1669, 0.6248], ["Si", 0.4968, 0.4992, 0.6263], ["Si", 0.6631, 0.8323, 0.6244], ["Si", 0.4985, 0.0, 0.6244], ["Si", 0.6628, 0.3316, 0.626], ["Si", 0.8331, 0.6647, 0.6264], ["Si", 0.8333, 0.1659, 0.6261], ["C", 0.1652, 0.6669, 0.6113], ["C", 0.3308, 0.9995, 0.612], ["C", 0.1645, 0.1655, 0.6109], ["C", 0.3306, 0.4985, 0.6115], ["C", 0.4974, 0.8332, 0.6106], ["C", 0.4976, 0.3332, 0.6112], ["C", 0.6659, 0.6657, 0.6122], ["C", 0.8312, 0.998, 0.611], ["C", 0.666, 0.1669, 0.6115], ["C", 0.8308, 0.498, 0.6118], ["C", 0.9984, 0.8317, 0.6121], ["C", 0.9993, 0.3346, 0.6122], ["Si", 0.1662, 0.6666, 0.5683], ["Si", 0.3325, 0.9996, 0.5683], ["Si", 0.1663, 0.1665, 0.568], ["Si", 0.3326, 0.4993, 0.5682], ["Si", 0.4995, 0.8335, 0.5678], ["Si", 0.4996, 0.3335, 0.5682], ["Si", 0.6668, 0.6663, 0.5684], ["Si", 0.8329, 0.9995, 0.5681], ["Si", 0.6669, 0.167, 0.5682], ["Si", 0.8329, 0.4995, 0.5685], ["Si", 0.9995, 0.8327, 0.5686], ["Si", 1.0, 0.3339, 0.5686], ["C", 0.1667, 0.5, 0.5538], ["C", 0.3333, 0.8333, 0.5538], ["C", 0.1667, 1.0, 0.5538], ["C", 0.3333, 0.3333, 0.5538], ["C", 0.5, 0.6667, 0.5538], ["C", 0.5, 0.1667, 0.5538], ["C", 0.6667, 0.5, 0.5538], ["C", 0.8333, 0.8333, 0.5538], ["C", 0.6667, 1.0, 0.5538], ["C", 0.8333, 0.3333, 0.5538], ["C", 0.0, 0.6667, 0.5538], ["C", 0.0, 0.1667, 0.5538], ["Si", 0.1667, 0.5, 0.5105], ["Si", 0.3333, 0.8333, 0.5105], ["Si", 0.1667, 1.0, 0.5105], ["Si", 0.3333, 0.3333, 0.5105], ["Si", 0.5, 0.6667, 0.5105], ["Si", 0.5, 0.1667, 0.5105], ["Si", 0.6667, 0.5, 0.5105], ["Si", 0.8333, 0.8333, 0.5105], ["Si", 0.6667, 1.0, 0.5105], ["Si", 0.8333, 0.3333, 0.5105], ["Si", 0.0, 0.6667, 0.5105], ["Si", 0.0, 0.1667, 0.5105], ["C", 0.1667, 0.6667, 0.4961], ["C", 0.3333, 0.0, 0.4961], ["C", 0.1667, 0.1667, 0.4961], ["C", 0.3333, 0.5, 0.4961], ["C", 0.5, 0.8333, 0.4961], ["C", 0.5, 0.3333, 0.4961], ["C", 0.6667, 0.6667, 0.4961], ["C", 0.8333, 0.0, 0.4961], ["C", 0.6667, 0.1667, 0.4961], ["C", 0.8333, 0.5, 0.4961], ["C", 0.0, 0.8333, 0.4961], ["C", 0.0, 0.3333, 0.4961], ["Si", 0.1667, 0.6667, 0.4531], ["Si", 0.3333, 0.0, 0.4531], ["Si", 0.1667, 0.1667, 0.4531], ["Si", 0.3333, 0.5, 0.4531], ["Si", 0.5, 0.8333, 0.4531], ["Si", 0.5, 0.3333, 0.4531], ["Si", 0.6667, 0.6667, 0.4531], ["Si", 0.8333, 0.0, 0.4531], ["Si", 0.6667, 0.1667, 0.4531], ["Si", 0.8333, 0.5, 0.4531], ["Si", 0.0, 0.8333, 0.4531], ["Si", 0.0, 0.3333, 0.4531], ["C", 1.0, 0.5, 0.4388], ["C", 0.1667, 0.8333, 0.4388], ["C", 0.0, 0.0, 0.4388], ["C", 0.1667, 0.3333, 0.4388], ["C", 0.3333, 0.6667, 0.4388], ["C", 0.3333, 0.1667, 0.4388], ["C", 0.5, 0.5, 0.4388], ["C", 0.6667, 0.8333, 0.4388], ["C", 0.5, 1.0, 0.4388], ["C", 0.6667, 0.3333, 0.4388], ["C", 0.8333, 0.6667, 0.4388], ["C", 0.8333, 0.1667, 0.4388], ["Si", 1.0, 0.5, 0.3956], ["Si", 0.1667, 0.8333, 0.3956], ["Si", 0.0, 0.0, 0.3956], ["Si", 0.1667, 0.3333, 0.3956], ["Si", 0.3333, 0.6667, 0.3956], ["Si", 0.3333, 0.1667, 0.3956], ["Si", 0.5, 0.5, 0.3956], ["Si", 0.6667, 0.8333, 0.3956], ["Si", 0.5, 1.0, 0.3956], ["Si", 0.6667, 0.3333, 0.3956], ["Si", 0.8333, 0.6667, 0.3956], ["Si", 0.8333, 0.1667, 0.3956], ["C", 0.1667, 0.6667, 0.3812], ["C", 0.3333, 0.0, 0.3812], ["C", 0.1667, 0.1667, 0.3812], ["C", 0.3333, 0.5, 0.3812], ["C", 0.5, 0.8333, 0.3812], ["C", 0.5, 0.3333, 0.3812], ["C", 0.6667, 0.6667, 0.3812], ["C", 0.8333, 0.0, 0.3812], ["C", 0.6667, 0.1667, 0.3812], ["C", 0.8333, 0.5, 0.3812], ["C", 0.0, 0.8333, 0.3812], ["C", 0.0, 0.3333, 0.3812], ["H", 0.1667, 0.6667, 0.3568], ["H", 0.3333, 0.0, 0.3568], ["H", 0.1667, 0.1667, 0.3568], ["H", 0.3333, 0.5, 0.3568], ["H", 0.5, 0.8333, 0.3568], ["H", 0.5, 0.3333, 0.3568], ["H", 0.6667, 0.6667, 0.3568], ["H", 0.8333, 0.0, 0.3568], ["H", 0.6667, 0.1667, 0.3568], ["H", 0.8333, 0.5, 0.3568], ["H", 0.0, 0.8333, 0.3568], ["H", 0.0, 0.3333, 0.3568], ["Si", 0.0014, 0.4995, 0.9969], ["Si", 0.1676, 0.834, 0.9985], ["Si", 0.0043, 0.0019, 0.9999], ["Si", 0.1684, 0.3295, 0.999], ["Si", 0.3311, 0.6641, 0.0012], ["Si", 0.3388, 0.1672, 0.0016], ["Si", 0.5002, 0.5005, 0.0001], ["Si", 0.6683, 0.8333, 0.9991], ["Si", 0.501, 0.0021, 0.0016], ["Si", 0.6688, 0.3366, 0.0006], ["Si", 0.8355, 0.6684, 0.9989], ["Si", 0.8332, 0.1683, 0.9996], ["C", 0.1654, 0.6656, 0.0135], ["C", 0.3344, 0.9992, 0.0148], ["C", 0.1692, 0.1656, 0.0145], ["C", 0.3326, 0.498, 0.0142], ["C", 0.5008, 0.8333, 0.014], ["C", 0.5025, 0.3361, 0.0148], ["C", 0.668, 0.667, 0.0138], ["C", 0.8357, 0.0015, 0.0133], ["C", 0.6682, 0.1686, 0.0147], ["C", 0.8371, 0.5025, 0.0131], ["C", 0.0005, 0.8344, 0.0136], ["C", 0.0019, 0.3335, 0.0127], ["Si", 0.1657, 0.666, 0.0568], ["Si", 0.3332, 0.9993, 0.0576], ["Si", 0.1667, 0.1662, 0.0575], ["Si", 0.3328, 0.4992, 0.0574], ["Si", 0.5001, 0.8332, 0.0574], ["Si", 0.5006, 0.3341, 0.0577], ["Si", 0.667, 0.6667, 0.0571], ["Si", 0.8339, 0.0001, 0.0571], ["Si", 0.6671, 0.1671, 0.0576], ["Si", 0.8346, 0.5008, 0.0568], ["Si", 0.9999, 0.8334, 0.057], ["Si", 0.0005, 0.3337, 0.0566], ["C", 0.1667, 0.5, 0.0717], ["C", 0.3333, 0.8333, 0.0717], ["C", 0.1667, 1.0, 0.0717], ["C", 0.3333, 0.3333, 0.0717], ["C", 0.5, 0.6667, 0.0717], ["C", 0.5, 0.1667, 0.0717], ["C", 0.6667, 0.5, 0.0717], ["C", 0.8333, 0.8333, 0.0717], ["C", 0.6667, 1.0, 0.0717], ["C", 0.8333, 0.3333, 0.0717], ["C", 0.0, 0.6667, 0.0717], ["C", 0.0, 0.1667, 0.0717], ["Si", 0.1667, 0.5, 0.1149], ["Si", 0.3333, 0.8333, 0.1149], ["Si", 0.1667, 1.0, 0.1149], ["Si", 0.3333, 0.3333, 0.1149], ["Si", 0.5, 0.6667, 0.1149], ["Si", 0.5, 0.1667, 0.1149], ["Si", 0.6667, 0.5, 0.1149], ["Si", 0.8333, 0.8333, 0.1149], ["Si", 0.6667, 1.0, 0.1149], ["Si", 0.8333, 0.3333, 0.1149], ["Si", 0.0, 0.6667, 0.1149], ["Si", 0.0, 0.1667, 0.1149], ["C", 0.1667, 0.6667, 0.1293], ["C", 0.3333, 0.0, 0.1293], ["C", 0.1667, 0.1667, 0.1293], ["C", 0.3333, 0.5, 0.1293], ["C", 0.5, 0.8333, 0.1293], ["C", 0.5, 0.3333, 0.1293], ["C", 0.6667, 0.6667, 0.1293], ["C", 0.8333, 0.0, 0.1293], ["C", 0.6667, 0.1667, 0.1293], ["C", 0.8333, 0.5, 0.1293], ["C", 0.0, 0.8333, 0.1293], ["C", 0.0, 0.3333, 0.1293], ["Si", 0.1667, 0.6667, 0.1724], ["Si", 0.3333, 0.0, 0.1724], ["Si", 0.1667, 0.1667, 0.1724], ["Si", 0.3333, 0.5, 0.1724], ["Si", 0.5, 0.8333, 0.1724], ["Si", 0.5, 0.3333, 0.1724], ["Si", 0.6667, 0.6667, 0.1724], ["Si", 0.8333, 0.0, 0.1724], ["Si", 0.6667, 0.1667, 0.1724], ["Si", 0.8333, 0.5, 0.1724], ["Si", 0.0, 0.8333, 0.1724], ["Si", 0.0, 0.3333, 0.1724], ["C", 1.0, 0.5, 0.1866], ["C", 0.1667, 0.8333, 0.1866], ["C", 0.0, 0.0, 0.1866], ["C", 0.1667, 0.3333, 0.1866], ["C", 0.3333, 0.6667, 0.1866], ["C", 0.3333, 0.1667, 0.1866], ["C", 0.5, 0.5, 0.1866], ["C", 0.6667, 0.8333, 0.1866], ["C", 0.5, 1.0, 0.1866], ["C", 0.6667, 0.3333, 0.1866], ["C", 0.8333, 0.6667, 0.1866], ["C", 0.8333, 0.1667, 0.1866], ["Si", 1.0, 0.5, 0.2299], ["Si", 0.1667, 0.8333, 0.2299], ["Si", 0.0, 0.0, 0.2299], ["Si", 0.1667, 0.3333, 0.2299], ["Si", 0.3333, 0.6667, 0.2299], ["Si", 0.3333, 0.1667, 0.2299], ["Si", 0.5, 0.5, 0.2299], ["Si", 0.6667, 0.8333, 0.2299], ["Si", 0.5, 1.0, 0.2299], ["Si", 0.6667, 0.3333, 0.2299], ["Si", 0.8333, 0.6667, 0.2299], ["Si", 0.8333, 0.1667, 0.2299], ["C", 0.1667, 0.6667, 0.2443], ["C", 0.3333, 0.0, 0.2443], ["C", 0.1667, 0.1667, 0.2443], ["C", 0.3333, 0.5, 0.2443], ["C", 0.5, 0.8333, 0.2443], ["C", 0.5, 0.3333, 0.2443], ["C", 0.6667, 0.6667, 0.2443], ["C", 0.8333, 0.0, 0.2443], ["C", 0.6667, 0.1667, 0.2443], ["C", 0.8333, 0.5, 0.2443], ["C", 0.0, 0.8333, 0.2443], ["C", 0.0, 0.3333, 0.2443], ["H", 0.1667, 0.6667, 0.2687], ["H", 0.3333, 0.0, 0.2687], ["H", 0.1667, 0.1667, 0.2687], ["H", 0.3333, 0.5, 0.2687], ["H", 0.5, 0.8333, 0.2687], ["H", 0.5, 0.3333, 0.2687], ["H", 0.6667, 0.6667, 0.2687], ["H", 0.8333, 0.0, 0.2687], ["H", 0.6667, 0.1667, 0.2687], ["H", 0.8333, 0.5, 0.2687], ["H", 0.0, 0.8333, 0.2687], ["H", 0.0, 0.3333, 0.2687], ["O", 0.2906, 0.321, 0.9069], ["Hf", 0.481, 0.8271, 0.9387], ["O", 0.2003, 0.9522, 0.8412], ["Hf", 0.6182, 0.3514, 0.8722], ["N", 0.3492, 0.009, 0.7298], ["O", 0.4995, 0.5074, 0.9623], ["O", 0.5151, 0.836, 0.7188], ["Hf", 0.9895, 0.1446, 0.6921], ["O", 0.8214, 0.4821, 0.7181], ["O", 0.3445, 0.7531, 0.7729], ["Hf", 0.4598, 0.1325, 0.6932], ["O", 0.9613, 0.1459, 0.8992], ["O", 0.2488, 0.4613, 0.7799], ["N", 0.6697, 0.8352, 0.9594], ["O", 0.1539, 0.221, 0.8373], ["O", 0.6542, 0.6595, 0.7165], ["O", 0.6613, 0.8287, 0.7747], ["Hf", 0.3349, 0.9841, 0.8768], ["N", 0.4939, 0.5012, 0.666], ["Hf", 0.8209, 0.8153, 0.7445], ["Hf", 0.6728, 0.5004, 0.6928], ["Hf", 0.103, 0.0312, 0.8134], ["O", 0.6418, 0.8274, 0.6624], ["O", 0.1331, 0.8846, 0.7845], ["O", 0.6453, 0.3282, 0.6636], ["Hf", 0.3309, 0.383, 0.8103], ["N", 0.7743, 0.3113, 0.8987], ["Hf", 0.2401, 0.803, 0.8074], ["Hf", 0.485, 0.9531, 0.7525], ["O", 0.493, 0.6696, 0.913], ["Hf", 0.629, 0.1863, 0.9332], ["Hf", 0.213, 0.1529, 0.9343], ["O", 0.4924, 0.3223, 0.7125], ["O", 0.9727, 0.3013, 0.7232], ["O", 0.9971, 0.6529, 0.9026], ["Hf", 0.8374, 0.0084, 0.9353], ["Hf", 0.8103, 0.1642, 0.8746], ["O", 0.8208, 0.6677, 0.7717], ["O", 0.5015, 0.3623, 0.834], ["O", 0.8205, 0.1595, 0.9617], ["O", 0.0064, 0.841, 0.7233], ["N", 0.8362, 0.1535, 0.6647], ["Mg", 0.4601, 0.6558, 0.772], ["O", 0.6423, 0.5143, 0.8986], ["O", 0.8951, 0.9609, 0.8349], ["O", 0.9991, 0.4916, 0.9594], ["Hf", 0.325, 0.3349, 0.693], ["O", 0.004, 0.5213, 0.6638], ["O", 0.6504, 0.3293, 0.7778], ["O", 0.333, 0.1729, 0.6632], ["O", 0.3394, 0.819, 0.8482], ["O", 0.5198, 0.528, 0.7889], ["Hf", 0.8001, 0.0131, 0.7947], ["O", 0.6668, 0.3336, 0.9634], ["O", 0.7066, 0.102, 0.767], ["N", 0.2954, 0.1798, 0.7895], ["O", 0.3504, 0.1699, 0.9644], ["Mg", 0.0292, 0.8048, 0.9305], ["O", 0.3354, 0.6606, 0.9634], ["O", 0.995, 0.3686, 0.8648], ["Hf", 0.9941, 0.4848, 0.9134], ["O", 0.0797, 0.6112, 0.8193], ["Hf", 0.7778, 0.8018, 0.8628], ["O", 0.8209, 0.984, 0.7144], ["O", 0.7665, 0.4092, 0.8349], ["O", 0.0118, 0.0163, 0.9604], ["O", 0.4794, 0.1818, 0.9055], ["Hf", 0.6622, 0.6406, 0.9333], ["Mg", 0.3179, 0.4888, 0.9369], ["O", 0.1697, 0.1719, 0.7185], ["O", 0.5102, 0.1357, 0.8514], ["O", 0.1802, 0.3174, 0.9617], ["O", 0.1639, 0.3162, 0.6637], ["Hf", 0.1373, 0.4717, 0.7439], ["O", 0.3221, 0.4986, 0.7178], ["O", 0.8172, 0.1681, 0.8283], ["O", 0.508, 0.0051, 0.9633], ["O", 0.1599, 0.8253, 0.6642], ["O", 0.5033, 0.0071, 0.6627], ["O", 0.606, 0.8166, 0.8581], ["O", 0.8334, 0.6518, 0.6647], ["Hf", 0.6974, 0.5292, 0.8012], ["O", 0.6353, 0.1433, 0.7154], ["O", 0.6732, 0.0222, 0.9113], ["O", 0.1799, 0.9914, 0.9064], ["Hf", 0.3981, 0.6954, 0.8715], ["O", 0.7544, 0.6451, 0.839], ["Hf", 0.1786, 0.3512, 0.8735], ["Hf", 0.0273, 0.6739, 0.6937], ["Hf", 0.4778, 0.6668, 0.6913], ["O", 0.3783, 0.8524, 0.9038], ["O", 0.1345, 0.6338, 0.7247], ["Hf", 0.9398, 0.4079, 0.8216], ["O", 0.8322, 0.6749, 0.961], ["O", 0.0027, 0.0092, 0.6627], ["O", 0.9548, 0.3997, 0.7752], ["O", 0.3389, 0.6676, 0.6621], ["O", 0.1651, 0.8394, 0.9624], ["O", 0.1997, 0.5211, 0.9038], ["O", 0.8253, 0.8305, 0.9092], ["Hf", 0.4828, 0.1918, 0.8061], ["Hf", 0.1717, 0.013, 0.7468], ["N", 0.3274, 0.5105, 0.8477], ["Hf", 0.672, 0.0023, 0.6889], ["Hf", 0.7894, 0.305, 0.7448], ["N", 0.9663, 0.009, 0.7737], ["O", 0.4393, 0.997, 0.795]]}, "definitions": "The barrier for holes is the channel's valence edge less the insulator's, and that for electrons is the insulator's conduction edge less the channel's. By our own rule, the glass's valence edge passes over one filled level for every 20 anions, which in oxides usually puts it 0.2 to 0.7 eV under the highest, and with nitrogen can put it further. Its conduction edge passes over up to as many empty levels that are spread over fewer than ten atoms.", "run_times": ["r²SCAN and HSE06 on the channel's crystal (8 atoms): 8 s on 16 vCPUs (Intel Xeon).", "melt, quench and vibrations of the glass with PET-MAD, 6 runs (104 atoms): 2,683 to 4,597 s each on 4 vCPUs (AMD EPYC).", "r²SCAN relaxation of the glass in the DFT code, 6 runs (104 atoms): 285 to 1,896 s each on 16 vCPUs (Intel Xeon).", "levels of the glass in the DFT code, once with HSE06 and twice with dielectric-dependent PBE0, 6 runs (104 atoms): 720 to 945 s each on 16 vCPUs (Intel Xeon).", "melt and quench of the insulator on the channel with PET-MAD, 10 runs (275 atoms): 876 to 2,430 s each on 16 vCPUs (AMD EPYC, Intel Xeon).", "r²SCAN relaxation of the stack in the DFT code, 10 runs (371 atoms): 260 to 556 s each on 16 vCPUs (Intel Xeon)."]}